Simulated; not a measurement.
{"film": "amorphous In–Ga–Zn oxide (In:Ga:Zn = 1:3:2)", "defect": "one added O", "series": "Added O atoms in amorphous In–Ga–Zn oxide (In:Ga:Zn = 1:3:2), from site to site", "method": "Plane-wave PAW DFT in our DFT code, at the one k-point (¼, ¼, ¼) and at the film's own fixed lattice. r²SCAN found the structures, with the middle of a smooth cutoff at 330 eV in the searches and then at 540 eV. HSE06, DD-PBE0 and HISS are single points at those structures, at 510 eV. DD-PBE0 has 1/ε∞ = 0.294 of exact exchange, by the film's calculated ε∞, and HISS is a double range-separated hybrid. An even number of electrons was relaxed without spin, and then tested for a lower magnetic state in r²SCAN, but in the hybrids only at a peroxide's saddles with a narrow gap. \"HSE06, relaxed\" is no single point, but has each structure converged again in HSE06. At each charge DFT relaxed starting structures about the site. Where a first round of those gave a form of the wanted sort, with an even number of electrons, a learned potential proposed more. The lowest form of that sort was taken, which needn't be the lowest in the cell. Where hops were searched, it then settled, step by step, into any lower minimum that it reaches with its charge kept, either over less than 0.2 eV or, if that minimum is no hop away, by a way no higher than its lowest hop. The film wasn't annealed about it. At −2 the added O is an oxide ion like the rest, and is taken to be the one that is left over when all O are matched to the perfect film's sites by the least movement. At 0 two O are bonded, as a peroxide. The first starts lay within about 3.5 Å of the chosen O, and were followed wherever they relaxed to. The charge −1, which has one hole within 4.2 Å of the added O, was searched from their forms. A single hole counts as trapped if two atoms have at least 0.45 of its spin in r²SCAN, by Hirshfeld's moments. r²SCAN tends to spread a hole, and to distort the film too little about it. It may find none where a hybrid would, and the hybrids' single points may bind one too weakly. That, or a missed form, would make the correlation energy U too low. So a hole was also relaxed in HSE06 directly, with the metals pushed back from one O near the defect, and the spin set there. It began from r²SCAN's lowest minimum, or from the form with no hole, and r²SCAN's starts may include its result. In \"HSE06, relaxed\", levels and comparisons between sites take the lower of the two forms, unless that hole went over 4.2 Å away. Where it's over 0.1 eV the lower, those comparisons leave out the other methods' values that involve this charge, as a film's means always do. They leave out those values in every method where HSE06's hole didn't stay at the defect, and r²SCAN's lies over 0.2 eV above one that spread or went elsewhere. A formation energy has the Fermi level at the same method's conduction edge, counts O from ½O₂ at rest, and has Kumagai and Oba's correction for a charge's images. A level (q/q′) is the Fermi level at which those charges' lowest forms tie. Unless they say otherwise, levels are counted from the same method's conduction edge in the perfect cell, with its atoms at rest, so a positive one is in the band. The valence edge is that cell's highest filled level, and a level under it means that the holes would rather be in the band. Two charges' forms may lie at different places, and what is calculated from both then includes the energy of that move. The edges are from a 2×2×2 mesh through Γ. Electrons that spread over more than a quarter of the atoms are the band's, and give no value. Atoms' charges and spins, lengths and harmonic wavenumbers are r²SCAN's, the last with all but the defect's own atoms held. A free energy adds the ideal gases, those atoms' modes and an O₂'s spin states, less the chosen O's three modes for each O of the film that those atoms include or replace, and no other change in the film's vibrations or edges. To see whether the glass itself had relaxed, each of r²SCAN's forms was undone and relaxed, which can miss a gain. A form one hop away wasn't, and may include one. It's the end of a hop that was recorded, and others may end lower. In, Ga and Zn count as bonded to O, F or N within 2.65, 2.35 and 2.5 Å, and to Cl within 0.35 more. Two anions are bonded within 2.1 Å, or 2.3 with Cl. A metal's count of O leaves out an added O₂. Its bond to O is broken or made if it passes that length by 0.15 Å on both sides. Coordinates are in Å from the middle of the defect's anions, or from the O that has most of a lone hole, as are a form's distances to the chosen site and to other forms. The film's change leaves out any atom that is added or taken out, with its bonds.", "film's_making": "The film is modelled by 8 cubic, periodic and stoichiometric cells of 168 atoms, with no surface and no hydrogen of their own. A learned potential cooled each from a melt, at 10 K/ps from 1,900 to 700 K, at no pressure. r²SCAN relaxed the cells to zero pressure, though a cube keeps a shear stress of about 1 GPa, and aged them: it put a vacancy (neutral, and +2) or a proton at each O, or a hydride beside each metal atom, relaxed, undid that and relaxed again, and kept any form that was over 0.04 eV lower with no O–O or metal–metal bond. A wider search can still find lower ones. A sputtered or ALD film isn't made so, and its structure may differ.", "known_errors": "At 30 sites of ten such defects in three compositions, r²SCAN's search was repeated with up to twice the starts and other random shakes. Of their 55 forms, 51 kept their energy within 0.05 eV. The other four differed by 0.3 to 0.5 eV (20 to 35% of r²SCAN's mean gap), two each way, so a search can miss a lower form. In cells four times as large, relaxed again in r²SCAN at the lower cutoff and with no new search, 55 formation energies moved by 0.13 eV, and 39 levels by 0.12 (root mean squares; both about 9% of that gap). Those of charged added O, of two holes and of two trapped electrons moved by up to 0.5. At the same structures, 16 r²SCAN levels differed in VASP by 0.04 eV, and 47 formation energies by 0.08 (root mean squares; 3 and 6% of that gap). From each method's conduction edge, 27 two-electron levels of added O, and of N, F or Cl in an O's place, lay on average 0.60 eV higher in r²SCAN than in the RPA with G₀W₀'s edge, and 0.42 higher in HSE06 (20 and 14% of G₀W₀'s gap). DD-PBE0's and HISS's differed from the RPA's by 2 and 4% of it (root mean squares).", "lab_check": "No energy or level of this defect in an amorphous film was compared with a measurement, so those and their trends with composition are unchecked. We found no sound measured energy of a peroxide of In, Ga or Zn. In crystals, the enthalpies of making Li₂O₂, SrO₂ and BaO₂ from their metals' oxides and O₂ were compared with measured ones, at 298 K and with r²SCAN's harmonic modes. HSE06's were too high by 0.29 eV for each added O (a root mean square; 49% of their size), which misses our bar of 0.2 eV, DD-PBE0's by 49%, HISS's by 41% and r²SCAN's by 27%. HSE06's changes between metals were off by 17% of the measured changes, within our bar of 50%. HSE06's gap of amorphous InGaZnO₄ is 21% under measured ones, and DD-PBE0's and HISS's are 8 to 9% over.", "cell": {"atoms": "In12 Ga36 Zn24 O96", "side_Å": 12.93, "film's_density_g/cm³": 5.48}, "site": "cell 7, site 80, an O that was chosen at random, apart from its cell's others", "cell's_gap_eV": {"r²SCAN": 1.64, "HSE06": 2.83, "DD-PBE0": 3.98, "HISS": 3.75, "HSE06, relaxed": 2.88}, "calculated_static_permittivity_in_the_correction": 11.3, "charges": [{"charge": "0", "starting_structures": "48", "it_is": "a peroxide ion", "bonds": ["O–O at 1.503 Å"], "its_anions": [{"atom": "O", "its_metals_(and_how_many_O_each_has)": "Ga at 1.87 Å (4 O), Zn at 2.13 Å (4 O), In at 2.46 Å (6 O)", "Bader_charge_e": -0.74}, {"atom": "O", "its_metals_(and_how_many_O_each_has)": "In at 2.18 Å (5 O), In at 2.26 Å (6 O)", "Bader_charge_e": -0.68}], "from_the_chosen_site_Å": 3.58, "film's_change": {"furthest_move": "O by 0.39 Å", "bonds_broken": "1 In–O", "bonds_made": "1 Zn–O"}, "atoms_within_3.5_Å_xyz": "O 0.22 -0.51 0.50; O -0.22 0.51 -0.50; Ga 2.08 -0.62 0.29; In -1.39 -1.30 -1.18; In -0.57 2.25 0.76; Zn -1.26 -0.86 2.00; O -2.55 -0.83 0.45; O 0.31 -1.39 -2.42; Ga 1.28 0.15 -2.52; O 2.57 0.29 -1.21; O 1.46 2.10 1.29; O -1.00 1.07 2.47; O 2.20 -2.42 0.03; O 0.45 1.76 -2.87", "its_own_atoms'_wavenumbers_cm⁻¹": [844, 580, 461, 326, 269, 204], "formation_energy_eV": {"r²SCAN": 0.61, "HSE06": 0.77, "DD-PBE0": 0.73, "HISS": 0.61, "HSE06, relaxed": 0.75}, "to_add_for_a_free_energy_eV": {"against": "0.2 bar of O₂"}}, {"charge": "−1", "starting_structures": "8, of which 3 spread the hole over many atoms", "its_anions": [{"atom": "O", "its_metals_(and_how_many_O_each_has)": "In at 2.12 Å (5 O), Ga at 2.22 Å (5 O), In at 2.26 Å (6 O)", "Bader_charge_e": -0.93, "spin": 0.61}], "atoms_with_at_least_0.1_of_the_hole's_spin": [{"atom": "O", "its_metals_(and_how_many_O_each_has)": "In at 2.12 Å (5 O), Ga at 2.22 Å (5 O), In at 2.26 Å (6 O)", "Bader_charge_e": -0.93, "spin": 0.61, "is_the_defect's_own_atom": true}, {"atom": "O", "its_metals_(and_how_many_O_each_has)": "Ga at 1.82 Å (4 O), Zn at 1.98 Å (4 O), In at 2.26 Å (6 O)", "Bader_charge_e": -1.13, "spin": 0.31, "from_the_first_Å": 2.29, "is_the_defect's_own_atom": false}], "from_the_chosen_site_Å": 4.27, "film's_change": {"furthest_move": "O by 0.54 Å", "move_over_0.5_Å": "2 O", "bonds_broken": "1 In–O", "bonds_made": "1 Zn–O"}, "atoms_within_3.5_Å_xyz": "O 0.00 0.00 0.00; In -0.18 1.24 1.71; Ga 1.61 -0.64 -1.40; In -0.88 -2.08 -0.03; O 0.52 -1.50 1.65; O 1.02 0.95 -2.17; O 0.75 -2.25 -1.36; O 2.89 -0.53 -0.09; O -2.31 1.43 1.33; Ga 2.32 -1.46 1.40; O -2.14 0.60 -2.16; O -2.23 -1.67 1.51; O 1.84 1.17 2.32; Zn -2.79 1.49 -0.57; Ga -0.63 1.09 -3.13", "formation_energy_eV": {"r²SCAN": -0.2, "HSE06": -0.06, "DD-PBE0": -0.57, "HISS": -0.57, "HSE06, relaxed": -0.09}, "of_which_the_images'_correction_in_r²SCAN_eV": 0.11, "the_hole_as_it_relaxed_in_HSE06_directly,_with_that_method's_lengths_and_spins": {"its_anions": [{"atom": "O", "its_metals_(and_how_many_O_each_has)": "In at 2.11 Å (5 O), In at 2.27 Å (6 O), Ga at 2.27 Å (5 O)", "spin": 0.68}], "atoms_with_at_least_0.1_of_the_hole's_spin": [{"atom": "O", "its_metals_(and_how_many_O_each_has)": "In at 2.11 Å (5 O), In at 2.27 Å (6 O), Ga at 2.27 Å (5 O)", "spin": 0.68, "is_the_defect's_own_atom": true}, {"atom": "O", "its_metals_(and_how_many_O_each_has)": "Ga at 1.81 Å (4 O), Zn at 1.98 Å (4 O), In at 2.25 Å (6 O)", "spin": 0.28, "from_the_first_Å": 2.26, "is_the_defect's_own_atom": false}], "from_the_chosen_site_Å": 4.28, "from_the_other_charges'_forms_Å": {"0": 1.4, "−2": 1.6}, "film's_change": {"furthest_move": "O by 0.54 Å", "move_over_0.5_Å": "1 O", "bonds_broken": "1 In–O", "bonds_made": "1 Zn–O"}, "formation_energy_eV": {"HSE06, relaxed": -0.09}}}, {"charge": "−2", "starting_structures": "48", "it_is": "an oxide ion", "its_anions": [{"atom": "O", "its_metals_(and_how_many_O_each_has)": "Zn at 1.96 Å (4 O), In at 2.01 Å (6 O), In at 2.17 Å (6 O)", "Bader_charge_e": -1.29}], "from_the_chosen_site_Å": 5.87, "film's_change": {"furthest_move": "Zn by 0.86 Å", "move_over_0.5_Å": "2 Zn and 3 O", "bonds_broken": "1 In–O and 1 Zn–O", "bonds_made": "2 Zn–O"}, "atoms_within_3.5_Å_xyz": "O 0.00 0.00 0.00; Zn -1.93 0.11 -0.32; In -0.04 -0.35 1.98; In 1.39 1.16 -1.20; O 1.26 -0.76 -2.22; O 0.33 2.79 -0.21; O -2.37 -0.11 1.57; O -0.31 1.32 -2.54; O -2.03 -1.02 -1.91; Ga -0.53 -0.57 -2.95; O 0.42 -2.75 1.68; Ga 1.85 -2.31 -1.38; O -0.04 1.82 2.74; O 1.99 -0.43 2.64; Ga -1.05 2.79 -1.51; O -2.65 1.86 -0.92; O 3.24 0.91 -0.27", "its_own_atoms'_wavenumbers_cm⁻¹": [618, 458, 254], "formation_energy_eV": {"r²SCAN": -1.31, "HSE06": -1.61, "DD-PBE0": -2.63, "HISS": -2.66, "HSE06, relaxed": -1.66}, "of_which_the_images'_correction_in_r²SCAN_eV": 0.44, "to_add_for_a_free_energy_eV": {"against": "0.2 bar of O₂", "100 °C": 0.39}}], "between_the_charges'_forms_in_r²SCAN_Å": {"0 and −1": 1.4, "0 and −2": 2.8, "−1 and −2": 1.6}, "levels_from_the_conduction_edge_eV": {"(0/−2)": {"r²SCAN": -0.96, "HSE06": -1.19, "DD-PBE0": -1.68, "HISS": -1.64, "HSE06, relaxed": -1.21}, "(0/−1)": {"r²SCAN": -0.81, "HSE06": -0.83, "DD-PBE0": -1.3, "HISS": -1.18, "HSE06, relaxed": -0.85}, "(−1/−2)": {"r²SCAN": -1.12, "HSE06": -1.54, "DD-PBE0": -2.06, "HISS": -2.09, "HSE06, relaxed": -1.57}}, "those_levels_over_the_valence_edge_eV": {"(0/−2)": {"r²SCAN": 0.68, "HSE06": 1.65, "DD-PBE0": 2.3, "HISS": 2.12, "HSE06, relaxed": 1.67}, "(0/−1)": {"r²SCAN": 0.84, "HSE06": 2.01, "DD-PBE0": 2.68, "HISS": 2.57, "HSE06, relaxed": 2.03}, "(−1/−2)": {"r²SCAN": 0.52, "HSE06": 1.29, "DD-PBE0": 1.92, "HISS": 1.66, "HSE06, relaxed": 1.31}}, "correlation_energy_U,_the_second_electron's_level_less_the_first's_eV": {"r²SCAN": -0.31, "HSE06": -0.72, "DD-PBE0": -0.76, "HISS": -0.91, "HSE06, relaxed": -0.72}, "stablest_of_these_charges_at_the_conduction_edge,_before_any_hop": {"r²SCAN": "−2", "HSE06": "−2", "DD-PBE0": "−2", "HISS": "−2", "HSE06, relaxed": "−2"}, "those_methods_agree_on_it": true, "note_on_the_runs": "A run of rough relaxations has up to four, with the time of all and the steps of the longest.", "run_times": ["rough r²SCAN relaxations of a search, in our DFT code, 38 runs (168 to 169 atoms): 131 to 2,724 s each on 4 vCPUs (AMD EPYC, Intel Xeon).", "relaxations with a learned potential, and not DFT, 2 runs (169 atoms): 7 to 8 s each on one shared H100.", "r²SCAN relaxation and single point, in our DFT code, 3 runs (169 atoms): 423 to 610 s each on 8 vCPUs (Intel Xeon).", "single points in HSE06, DD-PBE0, HISS, with the search for lower states, in our DFT code, 3 runs (169 atoms): 42 to 112 s each on one H100.", "HSE06 relaxation and single point, in our DFT code, 4 runs (169 atoms): 26 to 55 s each on one H100.", "r²SCAN force constants by finite differences, in our DFT code, 3 runs (168 to 169 atoms): 271 to 719 s each on 8 vCPUs (AMD EPYC, Intel Xeon).", "the molecule O₂ in each method, in our DFT code (2 atoms): 68 s on one H200.", "rough r²SCAN relaxations of a search, in our DFT code (168 atoms): 10 s on one H200.", "r²SCAN relaxation and single point, in our DFT code (168 atoms): 14 s on one H200.", "single points in HSE06, DD-PBE0, HISS, with the search for lower states, in our DFT code (168 atoms): 38 s on one H200.", "HSE06 relaxation and single point, in our DFT code (168 atoms): 30 s on one H200.", "single points in r²SCAN, HSE06, DD-PBE0, HISS, with the search for lower states, in our DFT code (168 atoms): 137 s on one H200.", "single points in HSE06, with the search for lower states, in our DFT code (168 atoms): 41 s on one H200."]}